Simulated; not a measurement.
{"formula": "HoCo2B2", "space_group": "I4/mmm", "property": "relaxed structure and formation energy", "method": {"name": "r²SCAN", "program": "our DFT code", "known_error": "On compounds of trivalent lanthanides with 4f in the core in our tests, it missed measured volumes by 1.5% and five formation enthalpies by 0.1 eV per atom on average. Its competing phases and elements may have used one too. Put on one zero, their energies agreed within 0.13 meV per atom in nine of ten, but about one magnetic run in fifty ended in another state."}, "notes": ["A learned potential took the relaxation's first steps, and DFT finished it. No distortion of lower symmetry was looked for, except any that an order of spins or orbitals brings, so the crystal may be unstable against one.", "The hull is built from a list of measured and predicted phases of these elements, in the same method. Most of those were relaxed by a learned potential and then loosely by DFT, which in a few left the potential's cell as it was.", "The states at the Fermi level are averaged over about 0.1 eV.", "The formation energy is relative to hcp Ho (taken without spin, though weak 5d moments would lower it by about 20 meV per atom), ferromagnetic fcc Co (lower in r²SCAN than its usual form) and α-rhombohedral B.", "Ho is calculated as trivalent, with its 4f electrons held in the core, so their moment and levels are left out. Its PAW file is pslibrary's, regenerated with an added f projector that was set by agreement with VASP.", "Holding 4f in the core leaves false steps in formation energy from one lanthanide to the next. The energy above the hull mostly cancels these steps. r²SCAN puts the magnetic metals Cr, Fe and Co too low in energy beside many of their compounds, so one that has been made can seem unstable, most of all where that element is among its competing phases. In our tests, the formation energies of CoSb, Co₂P, Zr₂Co, HfCo₂, FeGe, FeSi and Cr₃Si lay about 0.1 to 0.2 eV per atom above measured ones, but those of Pt's alloys with Cr or Fe (CrPt₃, FePt, FePt₃ and Fe₃Pt) lay about as far below. A frozen 4f shell overstates the lanthanides' contraction. In our r²SCAN tests against measured cells, insulators' volumes were typically 2% too large with Pr or Nd and 1 to 2% too small with Dy to Tm, against 0.5% too large with Y, La or Lu."], "structure": {"cell": {"a": 3.523, "c": 9.269}, "sites": [["Ho", "2a", 0, 0, 0], ["Co", "4d", 0, 0.5, 0.25], ["B", "4e", 0, 0, 0.3482]], "relaxed_in": "r²SCAN", "before_relaxation": {"source": "a calculated one from the Materials Project", "space_group": "I4/mmm", "cell": {"a": 3.527, "c": 9.279}, "sites": [["Ho", "2a", 0, 0, 0], ["Co", "4d", 0, 0.5, 0.25], ["B", "4e", 0, 0, 0.3482]]}}, "values": {"formation_energy_eV_per_atom": -0.551, "energy_above_hull_meV_per_atom": 0, "band_gap_eV": 0.0, "states_at_fermi_level_per_eV_per_atom": 0.29, "unenhanced_sommerfeld_coefficient_mJ_per_K2_per_mol_of_atoms": 0.67, "density_g_per_cm3": 8.79, "volume_Å3_per_atom": 11.51, "magnetic_order_without_4f_moments": "none", "dimensions_of_bonding": 3, "is_polar": false, "nearest_neighbours_Å": {"Co–B": 1.98, "Ho–B": 2.86}, "neighbours": {"Ho": "8 B at 2.86 Å, 8 Co at 2.91 Å and 4 Ho at 3.52 Å [distorted HoB₈ cube; 2 more B at 3.23 Å]", "Co": "4 B at 1.98 Å, 4 Co at 2.49 Å and 4 Ho at 2.91 Å [CoB₄ tetrahedron, angles 102 to 125°]", "B": "4 Co at 1.98 Å and 4 Ho at 2.86 Å"}, "lowest_mixture_of_other_formulas": [{"formula": "Ho2Co5B4", "space_group": "Fmmm", "share_of_atoms": 0.88, "formation_energy_eV_per_atom": -0.486, "structure_is_from": "Alexandria"}, {"formula": "HoB2", "space_group": "P6/mmm", "share_of_atoms": 0.12, "formation_energy_eV_per_atom": -0.689, "structure_is_from": "the Materials Project"}], "energy_above_that_mixture_meV_per_atom": -41}, "notes_on_the_results": {"notes": ["Learned potentials relaxed some other structures of this formula and put them higher, and DFT didn't calculate them, so one may still be lower. The nearest are in space groups P-1 and C2/c, and are estimated to lie about 40 and 65 meV per atom higher.", "The relaxed crystal is itself among the listed phases, one from the Materials Project, and the Materials Project or the COD lists a sample in its space group.", "No lower state came from starting with parallel or opposed spins."]}, "run_times": {"relaxation_and_ground_state": ["The learned potential PET-OMat, first guess at the structure, which DFT may not use (5 atoms): 9 s on 4 vCPUs (AMD EPYC).", "Our DFT code, r²SCAN single point, 10 runs: from 5 s (5 atoms, 576 k-points, light settings) to 22 s (10 atoms, 288 k-points, spin-polarised, light settings) on 4 vCPUs, summing to 1.9 min.", "Our DFT code, r²SCAN relaxation (5 atoms, 800 k-points, 5 steps): 9 s on 4 vCPUs (AMD EPYC).", "Our DFT code, r²SCAN single point with band energies (5 atoms, 864 k-points, bands at 348 k-points): 14 s on 4 vCPUs (AMD EPYC).", "Together these used 9.7 vCPU-minutes."]}}